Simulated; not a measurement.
{"formula": "Al", "space_group": "R-3m", "property": "electric field gradients and quadrupole couplings", "method": {"name": "r²SCAN", "program": "dft", "known_error": "In our tests on 74 crystals, 83 quadrupole couplings of various elements lay typically 10% from the measured ones, and within 25% four times in five, though small ones can be far off."}, "notes": ["The gradients are for atoms at rest. Vzz is the tensor's principal value of largest size. A coupling is the size of eQVzz/h, for the isotope's tabulated quadrupole moment Q (Stone, IAEA, INDC(NDS)-0833, 2021). A site's number counts its element's sites in the structure's order."], "caution": "Some of these results are doubtful; see the notes after them.", "structure": {"cell": {"a": 2.821, "c": 20.916}, "sites": [["Al", "3a", 0, 0, 0], ["Al", "6c", 0, 0, 0.2225]], "relaxed_in": "r²SCAN", "starting_structure": "a calculated one from the Open Quantum Materials Database"}, "values": {"sites": {"Al1": {"Vzz_1e21_V_per_m2": 0.12, "asymmetry": 0.0, "Vzz_axis": "along c", "isotope": "27Al", "quadrupole_coupling_size_MHz": 0.417, "highest_NQR_line_MHz": 0.125}, "Al2": {"Vzz_1e21_V_per_m2": 0.01}}}, "ground_state": {"method": "r²SCAN", "program": "dft", "energy_above_hull_meV_per_atom": 24, "magnetic_order": "none"}, "notes_on_the_results": {"notes": ["By Löwdin's projections, Al1's p orbital along the axis of Vzz holds 0.67 electrons, and the two across it 0.68 each on average; Al2's p orbital along the axis of Vzz holds 0.68 electrons, and the two across it 0.68 each on average. These counts move charge from anions to cations, so they compare only between sites with like neighbours, and to about 0.03 electron. In our tests an imbalance of under 0.2 electron followed the gradient poorly.", "At Al2 the asymmetry comes out as 0.00, with Vzz along c, and 27Al's coupling and highest NQR line as 0.044 and 0.013 MHz. Only Vzz is given as a value, and it shows only that the gradient is near zero, since in a metal so small a one may be mostly the k-mesh's noise.", "The remaining notes are on the crystal's structure and ground state.", "Another structure of this formula, a measured one (COD 9012002) in space group Fm-3m, lies 23 meV per atom below the crystal."]}, "run_times": {"this_property": ["r²SCAN single point with electric field gradients (3 atoms, 25,600 k-points): 5 s on 16 vCPUs (Intel Xeon).", "r²SCAN single point with electric field gradients (3 atoms, 10,584 k-points): 8 s on 4 vCPUs (AMD EPYC).", "r²SCAN single point (3 atoms, 5,488 k-points): 6 s on 4 vCPUs (AMD EPYC).", "Together these used 2.3 vCPU-minutes."]}}